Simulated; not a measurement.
{"property": "how strain changes a hop's barrier", "host": "zinc-blende GaAs", "formula": "GaAs", "defect": "Zr on a site of Ga paired with a vacancy of Ga", "symbol": "Zr_Ga–v_Ga", "method": "Plane-wave PAW DFT, in a supercell of 256 sites with one k-point away from Γ, Gaussian smearing of 0.01 eV and no symmetry, at 0 K and without vibrations, dispersion or spin–orbit coupling. The starts are the lowest form and the highest saddle of the lowest path for long-range travel that a search with elastic bands had found in r²SCAN, without strain and with an older build. That path keeps the vacancy within 5.6 Å of the guest. r²SCAN relaxed the atoms to 0.005 eV/Å without strain, and to 0.01 at each strain of the series. The saddle, to twice those forces, came from a minimum-mode search that tested its curvature and order once but not its ends, and was mostly followed by relaxations across that mode and our own Newton steps along it. HSE06 and PBEsol each moved the atoms again, without strain. Each method has its own lattice and elastic constants, and its cutoff's middle is 450 eV in r²SCAN, 390 eV in HSE06 and 390 eV in PBEsol. Each relaxed cell was searched for lower electronic states. A strained one starts from the unstrained structure and magnetic order, so another form may come lower under strain. Dipoles come from the stress less the perfect supercell's, averaged over the defect's own symmetry. Charged formation energies have Kumagai and Oba's correction, with r²SCAN's static permittivity and its slope in the strain. Their dipoles take the band edge's own slope, in place of the program's estimated offset. A barrier is a plain difference of energies.", "known_error": "This kind missed its check against measurements. The main methods missed five measured migration volumes, all small, by 93% of their mean size on average. Only one was in a host with a gap, germanium, where r²SCAN has the right sign but over twice the size. No saddle's anisotropy was checked. A migration volume can depend on the supercell's size, mostly in oxides and Ge. In r²SCAN a larger supercell changed 13 of 77 migration volumes by over 10% and 0.5 Å³, with a median of 19% among those. Ten of them were among the 32 in oxides, and two among the five in Ge.", "definitions": "Strain and stress are positive in tension. The conventional cell's a lies along x and its b in the plane of x and y, and tensors are listed as xx, yy, zz, yz, xz and xy. The elastic dipole is minus the formation energy's slope in the strain, with the atoms' chemical potentials fixed. The relaxation volume is that energy's slope in the pressure, where 1 Å³ is 6.24 meV/GPa. It's the crystal's change of volume at a fixed number of sites. An atom's listed neighbours are only its nearest, and may leave out bonds that are over about a tenth longer. So these volumes and the series leave out the new site that a vacancy's atom may take elsewhere, which its formation volume and enthalpy would include. A charged defect's values depend on where its electrons go, and have the Fermi level tied to the valence band's top unless they name the conduction band. Where a strain splits either edge, dipoles and slopes take its mean. The barrier is the saddle's energy over the lowest form's, which needn't lie beside it, and leaves out the defect's formation. The migration dipole is the saddle's less the mean over the lowest form's orientations, and a positive migration volume means that pressure raises the barrier. Under biaxial strain the crystal is a film on the named plane with a free face, and under uniaxial stress a bar along the named direction with free sides, both by linear elasticity. Slopes are for the printed orientation under each equivalent plane or direction. The series takes at each sign the one that lowers the energy most, as if the defect could turn, and does so for the form and the saddle separately, so it gives the easiest copy of this hop, which needn't be enough for long-range travel. The barrier's slopes hold only while a strain splits the lowest form's orientations by less than kT.", "notes": ["Another saddle on the path lay within 0.15 eV of this one, and could become the highest under strain.", "Another form lay within 0.15 eV of the lowest, and could fall below it under strain.", "This charge needn't be the stable one at a given Fermi level."], "host_crystal": {"space_group": "F-43m", "a_b_c_Å": {"r²SCAN": [5.668, 5.668, 5.668], "HSE06": [5.684, 5.684, 5.684], "PBEsol": [5.659, 5.659, 5.659]}, "volume_per_atom_Å3": {"r²SCAN": 22.76, "HSE06": 22.95, "PBEsol": 22.66}, "bulk_modulus_GPa": {"r²SCAN": 72, "HSE06": 72, "PBEsol": 69}, "elastic_constants_in_r²SCAN_GPa": {"C11": 117, "C12": 50, "C44": 60}, "band_gap_eV": {"r²SCAN": 0.96, "HSE06": 1.28, "PBEsol": 0.43}, "gap_under_pressure_meV_per_GPa": {"r²SCAN": 110.7, "HSE06": 117.0, "PBEsol": 107.0}}, "lowest_form": {"charge": -2, "net_spin_μB": 0, "structure_in_r²SCAN": {"point_group_within_0.04_Å": "mm2", "in_words": "One Zr lies between the sites, with 1 As at 2.47 Å, 4 As at 2.77 Å and 2 Ga at 3.02 Å. A site of Ga, which in the perfect crystal has 4 neighbours at a mean 2.45 Å, is empty, with 1 As at 2.17 Å, 2 As at 2.39 Å and 1 As at 2.55 Å from its middle. A second has the same distances.", "nearest_atoms_Å": ["Zr 0.00 0.00 -0.60", "As -2.67 2.67 1.56", "As 2.67 -2.67 1.56", "As 0.00 -2.73 -1.10", "As 2.73 0.00 -1.10", "As -2.73 0.00 -1.10", "As 0.00 2.73 -1.10", "As 0.00 0.00 1.88", "Ga 1.57 1.57 -2.64", "Ga -1.57 -1.57 -2.64"]}, "Bader_charges_and_volumes_in_r²SCAN": "Zr +1.80 e and 15.2 Å³; the perfect host's As -0.77 e and 28.9 Å³; the perfect host's Ga +0.77 e and 16.6 Å³", "elastic_dipole_eV": {"r²SCAN": [-5.2, -5.2, -1.4, 0.0, 0.0, 1.8], "HSE06": [-5.7, -5.7, -1.9, 0.0, 0.0, 1.9], "PBEsol": [-7.5, -7.5, -5.2, 0.0, 0.0, 1.8]}, "relaxation_volume_Å3": {"r²SCAN": -8.7, "HSE06": -9.9, "PBEsol": -15.5}, "relaxation_volume_with_the_Fermi_level_at_the_conduction_band_Å3": {"r²SCAN": -44.2, "HSE06": -47.4, "PBEsol": -49.8}}, "saddle": {"charge": -2, "net_spin_μB": 0, "structure_in_r²SCAN": {"point_group_within_0.04_Å": "1", "in_words": "One Zr has 4 As at 2.54 to 2.63 Å and 1 Ga at 3.14 Å, and lies on a site of Ga, which in the perfect crystal has 4 neighbours at a mean 2.45 Å. One Ga lies between the sites, with 1 As at 2.34 Å, 1 As at 2.57 Å and 1 Zr at 3.14 Å. A site of Ga, which in the perfect crystal has 4 neighbours at a mean 2.45 Å, is empty, with 2 As at 2.19 to 2.23 Å and 2 As at 2.43 to 2.49 Å from its middle. A site of Ga, which in the perfect crystal has 4 neighbours at a mean 2.45 Å, is empty, with 1 As at 2.13 Å, 2 As at 2.32 to 2.34 Å and 1 As at 3.12 Å from its middle. The host's other largest moves are As by 0.67 Å, Ga by 0.35 Å and As by 0.33 Å.", "nearest_atoms_Å": ["Ga -0.26 0.28 -0.60", "Zr 0.95 -2.01 1.18", "As -2.98 2.12 2.35", "As 2.35 2.10 -2.99", "As 0.08 2.59 -0.70", "As -0.44 -0.39 2.56", "As -2.97 -0.51 -0.32", "As 2.44 -0.52 -0.25", "As -0.45 -0.61 -3.00", "As -0.52 -3.46 -0.45", "As 2.58 -3.47 2.65", "Ga -2.03 -2.10 -1.89"]}, "Bader_charges_and_volumes_in_r²SCAN": "Zr +1.69 e and 16.9 Å³; Ga +0.65 e and 17.7 Å³", "elastic_dipole_eV": {"r²SCAN": [-2.5, 2.6, -0.3, 1.3, 2.5, 2.2], "HSE06": [-3.3, 2.2, -0.8, 1.3, 2.7, 1.7], "PBEsol": [-5.3, -1.3, -3.3, 1.3, 2.8, 2.0]}, "relaxation_volume_Å3": {"r²SCAN": -0.1, "HSE06": -1.4, "PBEsol": -7.6}, "relaxation_volume_with_the_Fermi_level_at_the_conduction_band_Å3": {"r²SCAN": -35.6, "HSE06": -38.9, "PBEsol": -41.9}}, "hop": {"largest_moves_between_its_ends": "Ga by (-2.7, 0.0, 2.7) Å", "barrier_eV": {"r²SCAN": 2.04, "HSE06": 2.06, "PBEsol": 1.85}, "migration_dipole_eV": {"r²SCAN": [1.5, 6.5, 3.7, 1.3, 2.5, 2.2], "HSE06": [1.2, 6.6, 3.7, 1.3, 2.7, 1.7], "PBEsol": [1.4, 5.4, 3.4, 1.3, 2.8, 2.0]}, "migration_volume_Å3": {"r²SCAN": 8.6, "HSE06": 8.5, "PBEsol": 7.9}, "slopes_of_the_barrier": {"meV_per_%_of_biaxial_strain": {"(0 0 1)": {"r²SCAN": -49, "HSE06": -47, "PBEsol": -37}, "(0 1 0)": {"r²SCAN": 4, "HSE06": 8, "PBEsol": 0}, "(1 0 0)": {"r²SCAN": -89, "HSE06": -93, "PBEsol": -76}}, "meV_per_%_of_strain_under_uniaxial_stress": {"[1 1 0]": {"r²SCAN": -47, "HSE06": -40, "PBEsol": -38}, "[1 -1 0]": {"r²SCAN": -1, "HSE06": -6, "PBEsol": 3}, "[1 0 -1]": {"r²SCAN": 28, "HSE06": 31, "PBEsol": 29}, "[0 1 1]": {"r²SCAN": -57, "HSE06": -59, "PBEsol": -50}, "[0 1 -1]": {"r²SCAN": -31, "HSE06": -33, "PBEsol": -24}, "[1 0 1]": {"r²SCAN": -24, "HSE06": -23, "PBEsol": -29}}}, "classical_rates_with_an_assumed_prefactor_of_1e13_per_s": {"at_400_°C": {"log10_of_hops_per_s": {"r²SCAN": -2.3, "HSE06": -2.4, "PBEsol": -0.9}, "factor_at_1_GPa_of_pressure": {"r²SCAN": 0.4, "HSE06": 0.4, "PBEsol": 0.43}, "range_of_the_methods_in_decades": 1.5}}}, "agreement_of_the_methods": "Each of the defect's volumes and slopes has 3 methods. Of the 12 that aren't close to zero, they agree on every sign, and their range is a median 18% of the largest size.", "series_in_r²SCAN": {"hydrostatic_pressure": {"volume_change_%": [-1.5, 0.0, 1.5], "pressure_GPa": [1.13, 0.0, -1.05], "lowest_form": {"mean_distance_from_Zr_to_its_1_nearest_As_Å": [2.466, 2.472, 2.477], "mean_distance_from_an_empty_site_of_Ga_to_its_neighbours_Å": [2.351, 2.374, 2.397]}, "saddle": {"mean_distance_from_Zr_to_its_4_nearest_As_Å": [2.581, 2.587, 2.593], "mean_distance_from_an_empty_site_of_Ga_to_its_neighbours_less_any_that_has_left_its_site_Å": [2.377, 2.405, 2.434]}, "barrier_eV": [2.097, 2.041, 1.98]}, "biaxial_strain_on_(0 0 1)_unless_another_is_named": {"strain_%": [-2.0, -1.0, 0.0, 1.0, 2.0], "stress_GPa": [-2.68, -1.29, 0.0, 1.2, 2.31], "volume_change_per_unit_strain": 1.15, "lowest_form": {"plane": ["(0 0 1)", "(0 0 1)", null, "(0 1 0)", "(0 1 0)"], "mean_distance_from_Zr_to_its_1_nearest_As_Å": [2.464, 2.468, 2.472, 2.477, 2.481], "mean_distance_from_an_empty_site_of_Ga_to_its_neighbours_Å": [2.351, 2.362, 2.374, 2.395, 2.416]}, "saddle": {"plane": ["(0 1 0)", "(0 1 0)", null, "(1 0 0)", "(1 0 0)"], "mean_distance_from_Zr_to_its_4_nearest_As_Å": [2.579, 2.583, 2.587, 2.592, 2.596], "mean_distance_from_an_empty_site_of_Ga_to_its_neighbours_less_any_that_has_left_its_site_Å": [2.358, 2.381, 2.405, 2.426, 2.444]}, "barrier_eV": [2.101, 2.077, 2.041, 1.964, 1.873]}, "uniaxial_stress_along_[1 1 0]_unless_another_is_named": {"strain_%": [-1.0, 0.0, 1.0], "stress_GPa": [-1.26, 0.0, 1.19], "volume_change_per_unit_strain": 0.56, "lowest_form": {"direction": ["[1 -1 0]", null, "[1 0 -1]"], "mean_distance_from_Zr_to_its_1_nearest_As_Å": [2.471, 2.472, 2.474], "mean_distance_from_an_empty_site_of_Ga_to_its_neighbours_Å": [2.367, 2.374, 2.385]}, "saddle": {"direction": ["[1 0 -1]", null, "[0 1 1]"], "mean_distance_from_Zr_to_its_4_nearest_As_Å": [2.587, 2.587, 2.59], "mean_distance_from_an_empty_site_of_Ga_to_its_neighbours_less_any_that_has_left_its_site_Å": [2.389, 2.405, 2.418]}, "barrier_eV": [2.05, 2.041, 1.991]}}, "run_times": ["r²SCAN relaxation and search for lower states of the perfect supercell, in the DFT code (256 atoms): 281 s on 32 vCPUs (AMD EPYC).", "r²SCAN relaxation and search for lower states, in the DFT code (255 atoms): 821 s on 32 vCPUs (AMD EPYC).", "r²SCAN relaxations and searches for lower states under strain of the perfect supercell, in the DFT code, 7 runs (256 atoms): 473 to 864 s each on 32 vCPUs (AMD EPYC).", "r²SCAN relaxations and searches for lower states under strain, in the DFT code (255 atoms): 10,245 s on 32 vCPUs (AMD EPYC 9755).", "r²SCAN saddle search and search for lower states, in the DFT code (255 atoms): 1,613 s on 32 vCPUs (AMD EPYC).", "r²SCAN saddle searches and searches for lower states under strain, in the DFT code (255 atoms): 5,785 s on 32 vCPUs (Intel Xeon).", "HSE06 relaxation and search for lower states of the perfect supercell, in the DFT code (256 atoms): 90 s on one H200.", "HSE06 relaxation and search for lower states, in the DFT code (255 atoms): 116 s on one H100.", "HSE06 saddle search and search for lower states, in the DFT code (255 atoms): 106 s on one H100.", "PBEsol relaxation and search for lower states of the perfect supercell, in the DFT code (256 atoms): 171 s on 32 vCPUs (AMD EPYC).", "PBEsol relaxation and search for lower states, in the DFT code (255 atoms): 538 s on 32 vCPUs (AMD EPYC 9755).", "PBEsol saddle search and search for lower states, in the DFT code (255 atoms): 758 s on 32 vCPUs (AMD EPYC 9755)."]}